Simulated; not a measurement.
{"material": "amorphous Si₈₆Mg₁₄ oxynitride with 25% N", "nominal_atomic_percent": {"Mg": 5.28, "N": 15.58, "O": 46.73, "Si": 32.41}, "how_its_cells_were_made": "The learned potential PET-MAD-S 1.6 cooled 6 melts of about 102 atoms (starting temperature 3700 to 4200 K) at 82 to 92 K/ps, with its pressure corrected to DFT's, to 45% of their starting temperature, and then to 300 K in a few ps. VASP, in r²SCAN+rVV10 without spin, then relaxed each glass's atoms and volume at 0 K. Springs kept the hot anions from pairing. So fast a quench leaves more disorder than a real glass has, and the composition may really crystallise or unmix.", "cells": 6, "density": {"method": "The volume that VASP's r²SCAN+rVV10 gave after the learned potential's quench.", "known_error": "It was 4% from the measured density (root mean square) in 45 oxide glasses and dense films.", "g_per_cm3": 2.66}, "thermal_conductivity": {"method": "Calculated by the harmonic theory of Allen and Feldman, in r²SCAN+rVV10 without spin, by our plane-wave PAW DFT code. That relaxed each cell's atoms again at its volume, to 0.003 eV/Å, and found its force constants by perturbation theory, at 500 eV and Γ. They were interpolated to 4×4×4 wavevectors, with the long-ranged forces of the Born charges. A mode's diffusivity sums its couplings to the others by the heat flux, and we gave that sum's delta function a Gaussian's standard deviation of 1.5 to 1.6 meV, which is four spacings of the lower half of the modes. The modes have Bose–Einstein statistics, and the structure is frozen at every temperature. Anharmonicity, the long free paths of sound waves, any electrons' heat and a film's interfaces are left out.", "known_error": "It usually reads low, and it failed its check on films. For about 55 bulk oxide glasses at room temperature, it gave a median 0.8 of the measured value, and 0.65 to 1.1 for eight in ten. About a quarter of those were measured as diffusivities, which we multiplied by our own heat capacities. For 19 oxide and nitride films the median was 0.8 too, but that range was 0.5 to 1.6, and it predicted the changes between one laboratory's films no better than assuming none. In–Zn and In–Ga–Zn oxides read 0.45 to 0.75, and no oxide of Hf or Zr could be checked. Other temperatures are nearly unchecked, and the cold values can be much lower still, as Si₃N₄'s was at 100 K.", "numerical_tests": "In tests on three to fourteen oxide cells each, other k-points, a higher cutoff or HSE06 moved the value at 300 K by under 2%. Twice the atoms moved Al₂O₃'s by 2%, and SiO₂'s by −1 ± 8%. VASP's force constants, with our own sum, agreed within 3% in two cells.", "at_300_k_w_per_m_k": 1.05, "its_standard_error_over_the_cells": 0.02, "by_cell_at_300_k_w_per_m_k": {"1": 1.06, "2": 0.98, "3": 1.0, "4": 1.1, "5": 1.1, "6": 1.08}, "thermal_diffusivity_at_300_k_mm2_per_s": 0.537, "by_temperature_w_per_m_k": {"100 K": 0.465, "150 K": 0.688, "200 K": 0.848, "250 K": 0.965, "300 K": 1.05, "400 K": 1.17, "500 K": 1.25, "600 K": 1.3}}, "minimum_thermal_conductivity": {"method": "Cahill and Pohl's formula, for comparison, with the speeds of sound from Voigt's averages of VASP's r²SCAN+rVV10 elastic constants. For those a learned potential proposed how the ions follow a strain.", "known_error": "For about 75 oxides and nitrides, the value at 300 K was a median 1.0 times the measured one, and 0.7 to 1.6 for eight in ten. Such cells' Young's moduli average about a fifth under the measured ones, so the speeds are probably a tenth low.", "longitudinal_and_transverse_speeds_km_per_s": [7.24, 4.17], "at_300_k_w_per_m_k": 1.3, "at_high_temperature_w_per_m_k": 1.6}, "thermodynamics": {"method": "Our harmonic sums over the same r²SCAN+rVV10 modes of our DFT code, at constant volume.", "known_error": "They weren't checked against measurements. They leave out anharmonicity, expansion, the glass transition and the configurational entropy.", "heat_capacity_j_per_g_k": {"100 K": 0.235, "150 K": 0.392, "200 K": 0.527, "250 K": 0.642, "300 K": 0.738, "400 K": 0.882, "500 K": 0.979, "600 K": 1.04}, "vibrational_entropy_at_300_k_j_per_k_and_mole_of_atoms": 12.9, "zero_point_energy_mev_per_atom": 103.0}, "vibrations": {"method": "Our sums over the same harmonic r²SCAN+rVV10 modes and Allen–Feldman diffusivities of our DFT code, with the cells pooled. A participation ratio is 1 where all atoms share a mode's energy equally.", "known_error": "They weren't checked against measurements. In four cells of various glasses, VASP's wavenumbers agreed within about 5 cm⁻¹ (root mean square). So small a cell describes the lowest band poorly, and overstates a localised mode's participation ratio.", "columns": ["per cent of the modes", "their mean diffusivity in mm²/s", "per cent of the conductivity at 300 K", "their mean participation ratio at Γ", "per cent of the infrared intensity at Γ, by the Born charges of every cell"], "by_wavenumber_per_cm": {"0 to 100": [3.4, 1.135, 11.9, 0.36, 0.2], "100 to 200": [11.3, 0.76, 25.8, 0.44, 1.0], "200 to 300": [12.8, 0.629, 22.5, 0.45, 2.0], "300 to 400": [13.2, 0.522, 17.2, 0.48, 4.6], "400 to 500": [11.9, 0.4, 10.4, 0.45, 8.3], "500 to 600": [7.1, 0.332, 4.3, 0.4, 5.4], "600 to 700": [6.1, 0.287, 2.6, 0.33, 3.8], "700 to 800": [7.3, 0.243, 2.1, 0.3, 7.3], "800 to 900": [6.8, 0.173, 1.1, 0.21, 14.8], "900 to 1000": [6.0, 0.17, 0.7, 0.16, 19.1], "1000 to 1100": [7.3, 0.218, 0.8, 0.2, 21.6], "1100 to 1200": [5.3, 0.265, 0.6, 0.16, 9.0], "1200 to 1300": [1.6, 0.217, 0.1, 0.06, 2.6], "1400 to 1500": [0.1, 0.032, 0.0, 0.02, 0.3]}}, "dielectric_response": {"method": "Perturbation theory in r²SCAN+rVV10 by our DFT code, on a shifted 2×2×2 mesh, with the ions' part from the harmonic modes at Γ. One soft mode can dominate that part in a cell, so these are medians over every cell.", "known_error": "These weren't themselves checked against measurements. In 356 oxide cells both constants were a median 2% above those of a method in VASP, whose static constant erred by about 25% against measured oxides. That one was 1.6 to 1.8 times too high for five of nine films with much La or Zr, and only 0.4 to 0.6 of the four highest measured constants, those of Nb₂O₅, SrTa₂O₆, LaLuO₃ and a bismuth borate.", "electronic_dielectric_constant": 2.75, "static_dielectric_constant": 6.22, "mean_born_charges_e": {"Mg": 2.08, "N": -2.09, "O": -1.76, "Si": 3.2}}, "run_times": ["r²SCAN+rVV10 relaxation, perturbation theory with a field and Allen–Feldman sums in our DFT code, 6 runs (101 to 104 atoms): 366 to 407 s each on 16 vCPUs (AMD EPYC)."]}